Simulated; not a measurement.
{"formula": "Y2TeS", "space_group": "R3m", "property": "relaxed structure and formation energy", "method": {"name": "r²SCAN+rVV10", "program": "dft", "known_error": "On compounds with a large volume per atom in our tests, it missed measured formation enthalpies by 0.06 eV per atom and volumes by 1.7% on average. Its competing phases and elements may have used one too. Put on one zero, their energies agreed within 0.13 meV per atom in nine of ten, but about one magnetic run in fifty ended in another state."}, "notes": ["A learned potential took the relaxation's first steps, and DFT finished it. No distortion of lower symmetry was looked for, except any that an order of spins or orbitals brings, so the crystal may be unstable against one.", "The values with spin–orbit coupling rest on a further run, with no atom moved. All the others leave it out.", "The hull is built from a list of measured and predicted phases of these elements, in the same method. Most of those were relaxed by a learned potential and then loosely by DFT, which in a few left the potential's cell as it was.", "In our tests the cohesive energies of 22 transition metals missed by 0.4 eV per atom on average, and a compound carries its elements' errors in proportion.", "The states at the Fermi level are averaged over about 0.1 eV.", "A label such as Y1 counts that element's sites, in the structure's order.", "The formation energy is relative to hcp Y (ferromagnetic in r²SCAN+rVV10, unlike the real metal; the moments lower that metal by about 40 meV per Y atom), trigonal Te and orthorhombic S₈."], "structure": {"cell": {"a": 4.012, "c": 21.282}, "sites": [["Y", "3a", 0, 0, 0], ["Y", "3a", 0, 0, 0.1949], ["Te", "3a", 0, 0, 0.43], ["S", "3a", 0, 0, 0.6003]], "relaxed_in": "r²SCAN+rVV10", "before_relaxation": {"source": "a calculated one from the Alexandria database", "space_group": "R3m", "cell": {"a": 4.028, "c": 21.426}, "sites": [["Y", "3a", 0, 0, 0], ["Y", "3a", 0, 0, 0.1949], ["Te", "3a", 0, 0, 0.4301], ["S", "3a", 0, 0, 0.5997]]}}, "values": {"formation_energy_eV_per_atom": -1.966, "energy_above_hull_meV_per_atom": 15, "cohesive_energy_eV_per_atom": 5.53, "band_gap_eV": 0.0, "states_at_fermi_level_per_eV_per_atom": 0.09, "unenhanced_sommerfeld_coefficient_mJ_per_K2_per_mol_of_atoms": 0.21, "density_g_per_cm3": 5.67, "volume_Å3_per_atom": 24.72, "magnetic_order": "none", "formation_energy_with_spin_orbit_eV_per_atom": -1.962, "band_gap_with_spin_orbit_eV": 0.0, "states_at_fermi_level_with_spin_orbit_per_eV_per_atom": 0.08, "dimensions_of_bonding": 3, "is_polar": true, "nearest_neighbours_Å": {"Y–S": 2.71, "Y–Te": 3.1}, "neighbours": {"Y1": "3 S at 2.71 Å and 3 Te at 3.10 Å [YS₃Te₃ octahedron, angles 81 to 95°]", "Y2": "3 S at 2.78 Å and 3 Te at 3.12 Å [YS₃Te₃ trigonal prism]", "Te": "6 Y (3 at 3.10 and 3 at 3.12 Å)", "S": "6 Y (3 at 2.71 and 3 at 2.78 Å)"}, "shortest_distances_of_other_pairs_Å": {"Y–Y": 3.75}, "lowest_mixture_of_other_formulas": [{"formula": "Y4TeS3", "space_group": "P6_3/mmc", "share_of_atoms": 0.667, "formation_energy_eV_per_atom": -2.136, "structure_is_from": "Alexandria"}, {"formula": "YTe", "space_group": "P6_3/mmc", "share_of_atoms": 0.333, "formation_energy_eV_per_atom": -1.578, "structure_is_by_analogy": true}], "energy_above_that_mixture_meV_per_atom": -16}, "notes_on_the_results": {"notes": ["Through its 3 Te and 3 S, each Y shares a face with 1 Y, edges with 9 Y, and corners with 9 Y (Y–S/Te–Y 136 to 178°).", "The crystal lies 15 meV per atom above another structure of this formula, one built by analogy with a form of Y₂CTe, in space group P6_3/mmc. That structure has a formation energy of −1.982 eV per atom and 24.6 Å³ per atom, and is listed with 8 atoms in its primitive cell. On its own mesh of k-points, that structure's gap is zero in r²SCAN+rVV10.", "The YTe in the mixture lies 35 meV per atom below a measured form, which is in space group Fm-3m (COD 9008769).", "The relaxed crystal is itself among the listed phases, one from Alexandria.", "No lower state came from starting with parallel spins.", "It has no gap, as the valence and conduction bands overlap, by at least 0.26 eV.", "With spin–orbit coupling it has no gap, as the valence and conduction bands overlap by at least 0.27 eV. Without it there is none, as they overlap by at least 0.26 eV. The two overlaps come from different k-points, so a change in them needn't all be the coupling's."]}, "run_times": {"relaxation_and_ground_state": ["The learned potential PET-MAD, first guess at the structure, which DFT may not use (4 atoms): 9 s on 4 vCPUs (AMD EPYC).", "r²SCAN+rVV10 single point, 4 runs (4 atoms): from 6 s (392 k-points, light settings) to 12 s (392 k-points, spin-polarised, light settings) on 4 vCPUs (AMD EPYC), summing to 38 s.", "r²SCAN+rVV10 relaxation (4 atoms, 400 k-points, 5 steps): 15 s on 4 vCPUs (AMD EPYC).", "r²SCAN+rVV10 relaxation (4 atoms, 2,704 k-points, 4 steps): 13 s on 16 vCPUs (AMD EPYC).", "r²SCAN+rVV10 single point with band energies, 3 runs (4 atoms, 500 k-points): from 8 s (bands at 23 k-points) to 10 s (bands at 213 k-points) on 4 vCPUs (AMD EPYC), summing to 27 s.", "r²SCAN+rVV10 single point with band energies (4 atoms, 500 k-points, bands at 838 k-points): 13 s on 16 vCPUs (AMD EPYC).", "r²SCAN+rVV10 single point with density of states (4 atoms, 1,372 k-points): 19 s on 4 vCPUs (AMD EPYC).", "r²SCAN+rVV10+SOC single point with density of states (4 atoms, 1,372 k-points): 17 s on 16 vCPUs (AMD EPYC).", "r²SCAN+rVV10+SOC single point with band energies (4 atoms, 1,372 k-points, bands at 12 k-points): 13 s on 16 vCPUs (AMD EPYC).", "Together these used 22 vCPU-minutes."]}}